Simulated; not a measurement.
{"formula": "GeSi2As3", "space_group": "C2/m", "property": "Bader charges", "method": {"name": "r²SCAN+rVV10, with Bader's analysis of the density", "program": "our DFT code", "known_error": "In our tests on over 100 crystals, our DFT code's and VASP's mean charges of an element differed by 0.01 e in the median, and by about 0.3 e at most, in perchlorates, where our DFT code's match a calculation with all the electrons."}, "notes": ["Sites are numbered by element in the order of the structure's list, and are given only where an element's atoms differ by 0.05 e or more.", "A Bader charge is not an oxidation state: in a salt it's usually smaller, and in an alloy it also counts how the atoms share the space.", "Our own script averages the atoms' charges, and gives any maximum of the density on a bond between two like atoms of a non-metal or metalloid to those atoms."], "caution": "The crystal's structure or ground state is in some doubt; see the notes after the results.", "structure": {"cell": {"a": 16.132, "b": 3.707, "c": 9.63, "beta": 105.05}, "sites": [["Ge", "4i", 0.0682, 0, 0.0923], ["Si", "4i", 0.262, 0, 0.7066], ["Si", "4i", 0.3683, 0, 0.582], ["As", "4i", 0.0388, 0, 0.3325], ["As", "4i", 0.3344, 0, 0.3269], ["As", "4i", 0.3426, 0, 0.9507]], "relaxed_in": "r²SCAN+rVV10", "starting_structure": "a calculated one from the Open Quantum Materials Database"}, "values": {"mean_charges_e": {"Ge": 0.32, "Si": 0.84, "As": -0.66}, "charges_of_unlike_sites_e": {"As1": -0.67, "As2": -0.82, "As3": -0.51}, "mean_basin_volumes_Å3": {"Ge": 19.7, "Si": 15.2, "As": 29.7}}, "ground_state": {"method": "r²SCAN+rVV10", "program": "our DFT code", "energy_above_hull_meV_per_atom": 0, "magnetic_order": "none"}, "notes_on_the_results": {"notes": ["The remaining notes are on the crystal's structure and ground state.", "At its size, the gap in r²SCAN+rVV10 is typically 20 to 40% too narrow, by our tests, and can be under half the real one."]}, "run_times": {"this_property": ["Our DFT code, r²SCAN+rVV10 single point with Bader charges (12 atoms, 144 k-points): 13 s on 16 vCPUs (AMD EPYC)."]}}